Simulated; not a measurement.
{"formula": "CaSc4Pd5", "space_group": "P4/mmm", "property": "surface energy and work function", "of": {"face": "(1 0 1)", "termination": "Sc, with Pd at 0.09 Å beneath it as cut"}, "method": {"name": "r²SCAN on a slab", "program": "dft", "known_error": "In our r²SCAN tests, work functions were 0.2 eV too low on average and up to 0.7 (37 faces of 16 crystals), and five elements' mean surface energies within 21% of measurement; compounds' are untested."}, "notes": ["The surface stress is rough: in our test on one face of a metal, it went from 0.8 to 1.9 N/m with the mesh and the thickness.", "The cut breaks 28.0 Sc–Pd (2.76 to 2.90 Å), 8.8 Pd–Pd (3.33 Å), 8.8 Sc–Sc (3.25 to 3.33 Å), 7.0 Ca–Pd (3.15 Å) and 1.8 Ca–Ca (3.33 Å) bonds per nm², for the two new faces together.", "The slab is bare and stoichiometric. A learned potential (PET-OMat) chose its cut and starting positions, from which r²SCAN relaxed it. A reconstruction may have been missed, and no other thickness was tried."], "caution": "Some of these results are doubtful; see the notes after them.", "values": {"surface_energy_J_per_m2": 1.58, "work_function_eV": 3.56, "tensile_surface_stress_averaged_over_directions_N_per_m": 0.7, "outer_atoms_move_out_from_slab_middle_A": {"Sc": -0.22}}, "structure": {"cell": {"a": 3.326, "c": 16.846}, "sites": [["Ca", "1a", 0, 0, 0], ["Sc", "2g", 0, 0, 0.2096], ["Sc", "2g", 0, 0, 0.4036], ["Pd", "1d", 0.5, 0.5, 0.5], ["Pd", "2h", 0.5, 0.5, 0.1242], ["Pd", "2h", 0.5, 0.5, 0.3108]], "relaxed_in": "r²SCAN", "starting_structure": "a calculated one from the Alexandria database", "slab": {"atoms": 40, "thickness_A": 13.1, "surface_cell": {"a": 3.33, "b": 17.17, "gamma": 90.0}}}, "ground_state": {"method": "r²SCAN", "program": "dft", "energy_above_hull_meV_per_atom": 0, "magnetic_order": "none"}, "notes_on_the_results": {"notes": ["Those differ slightly, which adds to the error of any difference between the runs, and can by itself fail a check.", "Another cut of this face gives 1.53 J/m²."]}, "run_times": {"this_property": ["The learned potential PET-OMat, first guess at the structure, which DFT may not use (10 atoms): 9 s on 4 vCPUs (AMD EPYC).", "The learned potential PET-OMat, screening and relaxations of candidate slabs, 3 runs (at most 112 atoms): from 28 s (1 face) to 2.9 min (15 faces) on 16 vCPUs, summing to 4.4 min.", "r²SCAN relaxation in a fixed cell, 4 runs (cell with vacuum, 4 steps): from 23 s (20 atoms, 64 k-points) to 4.8 min (80 atoms, 18 k-points) on 16 vCPUs (Intel Xeon), summing to 8.1 min.", "r²SCAN single point (20 atoms, 144 k-points, cell with vacuum): 41 s on 16 vCPUs (Intel Xeon).", "r²SCAN single point, 7 runs: from 29 s (20 atoms, 576 k-points) to 4.3 min (80 atoms, 36 k-points, cell with vacuum) on 16 vCPUs, summing to 12 min.", "Together these used 6.8 vCPU-hours.", "These runs were for 4 cuts of its faces together."]}}